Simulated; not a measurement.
{"formula": "KEu(NH2)4", "space_group": "C2/c", "property": "effective masses", "method": {"name": "r²SCAN without spin–orbit coupling or phonons, as the bare bands' conductivity masses, averaged over each edge's carriers at 300 K", "program": "The DFT code and BoltzTraP2 26.3.1"}, "notes": ["A carrier's mass is the harmonic mean over directions.", "The distance to the next band is the least at one k-point, among the states within 0.1 eV of the edge.", "A density-of-states mass is that of one band with both spins which would hold as many carriers.", "Spin–orbit coupling on its heavy atoms can change the masses markedly.", "The moments are held in their order, which a real crystal may have lost at 300 K. Another order, even of nearly the same energy, can halve or double a heavy mass.", "Values are capped at 50 mₑ. A heavier mass is only rough, and the interpolation's noise can make it far too light.", "Coordinates of k are in the reciprocal axes of the conventional cell.", "The remaining notes are on the crystal's structure and ground state.", "r²SCAN puts Eu's filled 4f levels too high, which narrows the gap of a compound of divalent Eu or closes it, and its volume can be 5% too small. It also binds trivalent Eu too weakly, by about 0.6 eV for each Eu atom beyond its usual error, in our test against measurement.", "Beside the open 4f shell of trivalent Ce, Eu or Yb, the gap in r²SCAN usually opens at the 4f levels, and was 4 to 8 times too narrow in our tests on five oxides.", "r²SCAN can choose the wrong magnetic order, or give one to a crystal that really has none."], "caution": "Some of these results are doubtful; see the notes after them.", "values": {"electron_mass_mₑ": 12, "electron_masses_by_direction_mₑ": {"at 14° from c": 5.1, "at 14° from the normal to the bc plane": 22, "along b": "over 50"}, "electron_density_of_states_mass_mₑ": 5.5, "effective_density_of_conduction_states_at_300_K_per_cm3": 3.2e+20, "conduction_bottom_at": "zone-boundary point k = (0, 1, 0)", "distance_to_the_next_conduction_band_of_its_spin_eV": 0.02, "distance_to_the_conduction_bottom_of_the_other_spin_eV": 2.4, "hole_mass_mₑ": 10, "hole_masses_by_direction_mₑ": {"at 9° from a": 4.6, "along b": 24, "at 9° from the normal to the ab plane": 28}, "hole_density_of_states_mass_mₑ": 5.5, "effective_density_of_valence_states_at_300_K_per_cm3": 3.2e+20, "valence_top_at": "Γ", "distance_to_the_next_valence_band_of_its_spin_eV": 0.0, "distance_to_the_valence_top_of_the_other_spin_eV": 0.49}, "structure": {"cell": {"a": 7.391, "b": 16.499, "c": 6.216, "beta": 121.99}, "sites": [["K", "4e", 0, 0.1938, 0.25], ["Eu", "4e", 0, 0.4347, 0.25], ["N", "8f", 0.2243, 0.4551, 0.7164], ["N", "8f", 0.2191, 0.3324, 0.2186], ["H", "8f", 0.126, 0.021, 0.1989], ["H", "8f", 0.1354, 0.1495, 0.7453], ["H", "8f", 0.15, 0.3083, 0.0405], ["H", "8f", 0.2282, 0.4187, 0.8519]], "relaxed_in": "r²SCAN", "starting_structure": "a guess, made by putting other elements into another crystal's structure, and relaxing or resizing it with learned potentials"}, "ground_state": {"method": "r²SCAN", "program": "dft", "energy_above_hull_meV_per_atom": 5, "magnetic_order": "ferromagnetic", "kind_of_order_is_decided_in_this_method": false}, "notes_on_the_results": {"notes": ["Electrons, whose edge lies at the zone-boundary point k = (0, 1, 0): 5.12 mₑ at 14° from c, 21.9 at 14° from the normal to the bc plane and 54 along b, with a harmonic mean of 11.6. Their density-of-states mass, that of one band with both spins which would hold as many carriers as all their valleys do, is 5.49 mₑ. At the edge's own wavevector, the next band of its spin lies 0.10 eV higher. Among the states within 0.1 eV of the edge, that vertical distance falls to about 0.02 eV. The other spin's edge lies about 2.40 eV higher.", "HSE06 puts the valence top at zone-boundary point k = (0, 1, 0), so the holes' masses may differ from these.", "The gap of these bands, 0.43 eV, is well under HSE06's, 2.50, so their edges may be other states than the real ones, or have other shapes.", "The remaining notes are on the crystal's structure and ground state.", "Its Eu has a moment of about 6 μB, which marks it as trivalent, or nearly so. The real trivalent ion has no moment in its ground state, since its orbital moment, which is left out here, cancels its spin. r²SCAN also puts its one empty majority-spin 4f level at or just above the Fermi level, which closes any real gap or makes it far too narrow.", "The magnetic order is undecided, since the lowest states are too close to rank with confidence.", "The gap depends on the order: in r²SCAN and on the same k-points, another state, with opposed spins and no net moment, has a gap that is 0.07 eV wider."], "on_the_method": {"known_error": "We have no test on magnets or on bands as narrow as its electrons' and holes', whose masses depend strongly on the functional, and whose real carriers often hop as small polarons."}}, "run_times": {"this_property": ["r²SCAN single point with band energies, 4 runs (28 atoms, 144 k-points, spin-polarised): from 31 s (bands at 56 k-points) to 75 s (bands at 320 k-points) on 16 vCPUs (Intel Xeon), summing to 3.6 min.", "BoltzTraP2, band interpolation and Boltzmann transport (28 atoms, 8 bands, 222 irreducible k-points): 4 s on 4 vCPUs (AMD EPYC).", "Together these used 58 vCPU-minutes."]}}